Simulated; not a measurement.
{"series": "dissociative adsorption, as the site's atoms change (reaction: SiH₂Cl₂(g) → SiHCl₂* + H*; crystal: Si; face: (110); cover of the other sites: H; site: two bonded surface atoms)", "what_changes": "the site's atoms", "about": "These values are gathered from the members' own records, and the series may have further members that aren't given here. A pair of members is compared in the methods that have both. The methods disagree on it if two put it in opposite orders, each by more than any stated margin, and it's otherwise too close to tell if one is within that margin. Signs are counted likewise. A percentage is null where the mean size is within the margin. Agreement between methods doesn't show that they're right.", "quantities": [{"quantity": "the barrier from the lowest earlier minimum on the surface to the saddle, in eV", "methods_and_checks": ["Plane-wave PAW DFT on slabs in the DFT code, with no zero-point terms. A learned potential proposed the structures, r²SCAN+rVV10 converged them, and any other method is a single point on those. This sort of step missed our check against measurements. Against 3 measured activation energies of hydrides' and HCl's sticking on Si(001) and Ge(001), with zero-point terms added and the lowest of our mechanisms for each, r²SCAN+rVV10 was off by 0.33 eV on average (98% of their mean size), and too low in each. On the same structures the error was 0.26 eV (77%) in HSE06-D3(BJ), 0.21 eV (62%) in rev-vdW-DF2, 0.19 eV (57%) in RPBE. An apparent activation energy of sticking is only a rough measure of the saddle's energy from the gas. RPBE has no dispersion term, so can put a state that dispersion binds, as it does a large adsorbed molecule, far too high. The methods' agreement is therefore also counted without it. A value “on a cluster” is a hybrid's on the slab, corrected to the named method on a cluster that is cut from it, and so isn't independent of that hybrid's."], "members": [{"member": "at two bonded surface atoms (bare Ge and bare Ge)", "r²SCAN+rVV10": 0.61, "CCSD(T) on a cluster": 0.78, "HSE06-D3(BJ)": 0.69, "rev-vdW-DF2": 0.76, "RPBE": 0.77, "ωB97M-V on a cluster": 0.8}, {"member": "at two bonded surface atoms (bare Si and bare Ge)", "r²SCAN+rVV10": 0.34, "CCSD(T) on a cluster": 0.53, "HSE06-D3(BJ)": 0.43, "rev-vdW-DF2": 0.45, "RPBE": 0.48, "ωB97M-V on a cluster": 0.53}, {"member": "at two bonded surface atoms (bare Si and bare Si)", "r²SCAN+rVV10": 0.27, "CCSD(T) on a cluster": 0.42, "HSE06-D3(BJ)": 0.31, "rev-vdW-DF2": 0.35, "RPBE": 0.36, "ωB97M-V on a cluster": 0.4}], "agreement": {"margin": 0.03, "all methods but CCSD(T) on a cluster and RPBE and ωB97M-V on a cluster": {"on_each_member's_sign": {"agree": 3, "disagree": 0}, "on_each_pair's_order": {"agree": 3, "disagree": 0}}, "all methods": {"on_each_member's_sign": {"agree": 3, "disagree": 0}, "on_each_pair's_order": {"agree": 3, "disagree": 0}}, "HSE06-D3(BJ) against r²SCAN+rVV10": {"on_each_member's_sign": {"agree": 3, "disagree": 0}, "on_each_pair's_order": {"agree": 3, "disagree": 0}, "mean_difference": 0.07, "mean_absolute_difference_as_percent_of_the_mean_size": 17.2, "mean_absolute_difference_in_changes_between_members_as_percent_of_their_mean_size": 14.7}, "rev-vdW-DF2 against r²SCAN+rVV10": {"on_each_member's_sign": {"agree": 3, "disagree": 0}, "on_each_pair's_order": {"agree": 3, "disagree": 0}, "mean_difference": 0.113, "mean_absolute_difference_as_percent_of_the_mean_size": 27.9, "mean_absolute_difference_in_changes_between_members_as_percent_of_their_mean_size": 20.6}, "CCSD(T) on a cluster against r²SCAN+rVV10": {"on_each_member's_sign": {"agree": 3, "disagree": 0}, "on_each_pair's_order": {"agree": 3, "disagree": 0}, "mean_difference": 0.17, "mean_absolute_difference_as_percent_of_the_mean_size": 41.8, "mean_absolute_difference_in_changes_between_members_as_percent_of_their_mean_size": 11.8}, "RPBE against r²SCAN+rVV10": {"on_each_member's_sign": {"agree": 3, "disagree": 0}, "on_each_pair's_order": {"agree": 3, "disagree": 0}, "mean_difference": 0.13, "mean_absolute_difference_as_percent_of_the_mean_size": 32.0, "mean_absolute_difference_in_changes_between_members_as_percent_of_their_mean_size": 20.6}, "ωB97M-V on a cluster against r²SCAN+rVV10": {"on_each_member's_sign": {"agree": 3, "disagree": 0}, "on_each_pair's_order": {"agree": 3, "disagree": 0}, "mean_difference": 0.17, "mean_absolute_difference_as_percent_of_the_mean_size": 41.8, "mean_absolute_difference_in_changes_between_members_as_percent_of_their_mean_size": 17.6}}}, {"quantity": "the largest rise on the whole way from the reactants to the products, any desorption included, in eV", "methods_and_checks": ["Plane-wave PAW DFT on slabs in the DFT code, with no zero-point terms. A learned potential proposed the structures, r²SCAN+rVV10 converged them, and any other method is a single point on those. This sort of step missed our check against measurements. Against 3 measured activation energies of hydrides' and HCl's sticking on Si(001) and Ge(001), with zero-point terms added and the lowest of our mechanisms for each, r²SCAN+rVV10 was off by 0.33 eV on average (98% of their mean size), and too low in each. On the same structures the error was 0.26 eV (77%) in HSE06-D3(BJ), 0.21 eV (62%) in rev-vdW-DF2, 0.19 eV (57%) in RPBE. An apparent activation energy of sticking is only a rough measure of the saddle's energy from the gas. RPBE has no dispersion term, so can put a state that dispersion binds, as it does a large adsorbed molecule, far too high. The methods' agreement is therefore also counted without it. A value “on a cluster” is a hybrid's on the slab, corrected to the named method on a cluster that is cut from it, and so isn't independent of that hybrid's."], "members": [{"member": "at two bonded surface atoms (bare Ge and bare Ge)", "r²SCAN+rVV10": 0.61, "CCSD(T) on a cluster": 0.78, "HSE06-D3(BJ)": 0.69, "rev-vdW-DF2": 0.76, "RPBE": 1.03, "ωB97M-V on a cluster": 0.8}, {"member": "at two bonded surface atoms (bare Si and bare Ge)", "r²SCAN+rVV10": 0.34, "CCSD(T) on a cluster": 0.53, "HSE06-D3(BJ)": 0.43, "rev-vdW-DF2": 0.45, "RPBE": 0.75, "ωB97M-V on a cluster": 0.53}, {"member": "at two bonded surface atoms (bare Si and bare Si)", "r²SCAN+rVV10": 0.27, "CCSD(T) on a cluster": 0.42, "HSE06-D3(BJ)": 0.31, "rev-vdW-DF2": 0.35, "RPBE": 0.6, "ωB97M-V on a cluster": 0.4}], "agreement": {"margin": 0.03, "all methods but CCSD(T) on a cluster and RPBE and ωB97M-V on a cluster": {"on_each_member's_sign": {"agree": 3, "disagree": 0}, "on_each_pair's_order": {"agree": 3, "disagree": 0}}, "all methods": {"on_each_member's_sign": {"agree": 3, "disagree": 0}, "on_each_pair's_order": {"agree": 3, "disagree": 0}}, "HSE06-D3(BJ) against r²SCAN+rVV10": {"on_each_member's_sign": {"agree": 3, "disagree": 0}, "on_each_pair's_order": {"agree": 3, "disagree": 0}, "mean_difference": 0.07, "mean_absolute_difference_as_percent_of_the_mean_size": 17.2, "mean_absolute_difference_in_changes_between_members_as_percent_of_their_mean_size": 14.7}, "rev-vdW-DF2 against r²SCAN+rVV10": {"on_each_member's_sign": {"agree": 3, "disagree": 0}, "on_each_pair's_order": {"agree": 3, "disagree": 0}, "mean_difference": 0.113, "mean_absolute_difference_as_percent_of_the_mean_size": 27.9, "mean_absolute_difference_in_changes_between_members_as_percent_of_their_mean_size": 20.6}, "CCSD(T) on a cluster against r²SCAN+rVV10": {"on_each_member's_sign": {"agree": 3, "disagree": 0}, "on_each_pair's_order": {"agree": 3, "disagree": 0}, "mean_difference": 0.17, "mean_absolute_difference_as_percent_of_the_mean_size": 41.8, "mean_absolute_difference_in_changes_between_members_as_percent_of_their_mean_size": 11.8}, "RPBE against r²SCAN+rVV10": {"on_each_member's_sign": {"agree": 3, "disagree": 0}, "on_each_pair's_order": {"agree": 3, "disagree": 0}, "mean_difference": 0.387, "mean_absolute_difference_as_percent_of_the_mean_size": 95.1, "mean_absolute_difference_in_changes_between_members_as_percent_of_their_mean_size": 26.5}, "ωB97M-V on a cluster against r²SCAN+rVV10": {"on_each_member's_sign": {"agree": 3, "disagree": 0}, "on_each_pair's_order": {"agree": 3, "disagree": 0}, "mean_difference": 0.17, "mean_absolute_difference_as_percent_of_the_mean_size": 41.8, "mean_absolute_difference_in_changes_between_members_as_percent_of_their_mean_size": 17.6}}}, {"quantity": "the saddle's energy from the gas, in eV", "methods_and_checks": ["Plane-wave PAW DFT on slabs in the DFT code, with no zero-point terms. A learned potential proposed the structures, r²SCAN+rVV10 converged them, and any other method is a single point on those. This sort of step missed our check against measurements. Against 3 measured activation energies of hydrides' and HCl's sticking on Si(001) and Ge(001), with zero-point terms added and the lowest of our mechanisms for each, r²SCAN+rVV10 was off by 0.33 eV on average (98% of their mean size), and too low in each. On the same structures the error was 0.26 eV (77%) in HSE06-D3(BJ), 0.21 eV (62%) in rev-vdW-DF2, 0.19 eV (57%) in RPBE. An apparent activation energy of sticking is only a rough measure of the saddle's energy from the gas. RPBE has no dispersion term, so can put a state that dispersion binds, as it does a large adsorbed molecule, far too high. The methods' agreement is therefore also counted without it. A value “on a cluster” is a hybrid's on the slab, corrected to the named method on a cluster that is cut from it, and so isn't independent of that hybrid's."], "members": [{"member": "at two bonded surface atoms (bare Ge and bare Ge)", "r²SCAN+rVV10": 0.22, "CCSD(T) on a cluster": 0.34, "HSE06-D3(BJ)": 0.14, "rev-vdW-DF2": 0.38, "RPBE": 1.03, "ωB97M-V on a cluster": 0.32}, {"member": "at two bonded surface atoms (bare Si and bare Ge)", "r²SCAN+rVV10": -0.06, "CCSD(T) on a cluster": 0.1, "HSE06-D3(BJ)": -0.15, "rev-vdW-DF2": 0.07, "RPBE": 0.75, "ωB97M-V on a cluster": 0.04}, {"member": "at two bonded surface atoms (bare Si and bare Si)", "r²SCAN+rVV10": -0.13, "CCSD(T) on a cluster": 0.02, "HSE06-D3(BJ)": -0.26, "rev-vdW-DF2": -0.04, "RPBE": 0.6, "ωB97M-V on a cluster": -0.07}], "agreement": {"margin": 0.03, "all methods but CCSD(T) on a cluster and RPBE and ωB97M-V on a cluster": {"on_each_member's_sign": {"agree": 2, "disagree": 1}, "on_each_pair's_order": {"agree": 3, "disagree": 0}}, "all methods": {"on_each_member's_sign": {"agree": 1, "disagree": 2}, "on_each_pair's_order": {"agree": 3, "disagree": 0}}, "HSE06-D3(BJ) against r²SCAN+rVV10": {"on_each_member's_sign": {"agree": 3, "disagree": 0}, "on_each_pair's_order": {"agree": 3, "disagree": 0}, "mean_difference": -0.1, "mean_absolute_difference_as_percent_of_the_mean_size": 73.2, "mean_absolute_difference_in_changes_between_members_as_percent_of_their_mean_size": 14.3}, "rev-vdW-DF2 against r²SCAN+rVV10": {"on_each_member's_sign": {"agree": 2, "disagree": 1}, "on_each_pair's_order": {"agree": 3, "disagree": 0}, "mean_difference": 0.127, "mean_absolute_difference_as_percent_of_the_mean_size": 92.7, "mean_absolute_difference_in_changes_between_members_as_percent_of_their_mean_size": 20.0}, "CCSD(T) on a cluster against r²SCAN+rVV10": {"on_each_member's_sign": {"agree": 1, "disagree": 1, "too_close_to_tell": 1}, "on_each_pair's_order": {"agree": 3, "disagree": 0}, "mean_difference": 0.143, "mean_absolute_difference_as_percent_of_the_mean_size": 104.9, "mean_absolute_difference_in_changes_between_members_as_percent_of_their_mean_size": 11.4}, "RPBE against r²SCAN+rVV10": {"on_each_member's_sign": {"agree": 1, "disagree": 2}, "on_each_pair's_order": {"agree": 3, "disagree": 0}, "mean_difference": 0.783, "mean_absolute_difference_as_percent_of_the_mean_size": 573.2, "mean_absolute_difference_in_changes_between_members_as_percent_of_their_mean_size": 22.9}, "ωB97M-V on a cluster against r²SCAN+rVV10": {"on_each_member's_sign": {"agree": 2, "disagree": 1}, "on_each_pair's_order": {"agree": 3, "disagree": 0}, "mean_difference": 0.0867, "mean_absolute_difference_as_percent_of_the_mean_size": 63.4, "mean_absolute_difference_in_changes_between_members_as_percent_of_their_mean_size": 11.4}}}, {"quantity": "the adsorption energy, in eV", "methods_and_checks": ["Plane-wave PAW DFT on slabs in the DFT code, with no zero-point terms. A learned potential proposed the structures, r²SCAN+rVV10 converged them, and any other method is a single point on those. This sort of step missed our check against measurements. Against 3 measured activation energies of hydrides' and HCl's sticking on Si(001) and Ge(001), with zero-point terms added and the lowest of our mechanisms for each, r²SCAN+rVV10 was off by 0.33 eV on average (98% of their mean size), and too low in each. On the same structures the error was 0.26 eV (77%) in HSE06-D3(BJ), 0.21 eV (62%) in rev-vdW-DF2, 0.19 eV (57%) in RPBE. An apparent activation energy of sticking is only a rough measure of the saddle's energy from the gas. RPBE has no dispersion term, so can put a state that dispersion binds, as it does a large adsorbed molecule, far too high. The methods' agreement is therefore also counted without it. A value “on a cluster” is a hybrid's on the slab, corrected to the named method on a cluster that is cut from it, and so isn't independent of that hybrid's."], "members": [{"member": "at two bonded surface atoms (bare Ge and bare Ge)", "r²SCAN+rVV10": -0.39, "CCSD(T) on a cluster": -0.44, "HSE06-D3(BJ)": -0.55, "rev-vdW-DF2": -0.38, "RPBE": 0.27, "ωB97M-V on a cluster": -0.48}, {"member": "at two bonded surface atoms (bare Si and bare Ge)", "r²SCAN+rVV10": -0.4, "CCSD(T) on a cluster": -0.43, "HSE06-D3(BJ)": -0.58, "rev-vdW-DF2": -0.38, "RPBE": 0.27, "ωB97M-V on a cluster": -0.49}, {"member": "at two bonded surface atoms (bare Si and bare Si)", "r²SCAN+rVV10": -0.4, "CCSD(T) on a cluster": -0.4, "HSE06-D3(BJ)": -0.57, "rev-vdW-DF2": -0.39, "RPBE": 0.24, "ωB97M-V on a cluster": -0.47}], "agreement": {"margin": 0.03, "all methods but CCSD(T) on a cluster and RPBE and ωB97M-V on a cluster": {"on_each_member's_sign": {"agree": 3, "disagree": 0}, "on_each_pair's_order": {"agree": 0, "disagree": 0, "too_close_to_tell": 3}}, "all methods": {"on_each_member's_sign": {"agree": 0, "disagree": 3}, "on_each_pair's_order": {"agree": 0, "disagree": 0, "too_close_to_tell": 3}}, "HSE06-D3(BJ) against r²SCAN+rVV10": {"on_each_member's_sign": {"agree": 3, "disagree": 0}, "on_each_pair's_order": {"agree": 0, "disagree": 0, "too_close_to_tell": 3}, "mean_difference": -0.17, "mean_absolute_difference_as_percent_of_the_mean_size": 42.9, "mean_absolute_difference_in_changes_between_members_as_percent_of_their_mean_size": null}, "rev-vdW-DF2 against r²SCAN+rVV10": {"on_each_member's_sign": {"agree": 3, "disagree": 0}, "on_each_pair's_order": {"agree": 0, "disagree": 0, "too_close_to_tell": 3}, "mean_difference": 0.0133, "mean_absolute_difference_as_percent_of_the_mean_size": 3.4, "mean_absolute_difference_in_changes_between_members_as_percent_of_their_mean_size": null}, "CCSD(T) on a cluster against r²SCAN+rVV10": {"on_each_member's_sign": {"agree": 3, "disagree": 0}, "on_each_pair's_order": {"agree": 0, "disagree": 0, "too_close_to_tell": 3}, "mean_difference": -0.0267, "mean_absolute_difference_as_percent_of_the_mean_size": 6.7, "mean_absolute_difference_in_changes_between_members_as_percent_of_their_mean_size": null}, "RPBE against r²SCAN+rVV10": {"on_each_member's_sign": {"agree": 0, "disagree": 3}, "on_each_pair's_order": {"agree": 0, "disagree": 0, "too_close_to_tell": 3}, "mean_difference": 0.657, "mean_absolute_difference_as_percent_of_the_mean_size": 165.5, "mean_absolute_difference_in_changes_between_members_as_percent_of_their_mean_size": null}, "ωB97M-V on a cluster against r²SCAN+rVV10": {"on_each_member's_sign": {"agree": 3, "disagree": 0}, "on_each_pair's_order": {"agree": 0, "disagree": 0, "too_close_to_tell": 3}, "mean_difference": -0.0833, "mean_absolute_difference_as_percent_of_the_mean_size": 21.0, "mean_absolute_difference_in_changes_between_members_as_percent_of_their_mean_size": null}}}, {"quantity": "the reaction energy, in eV", "methods_and_checks": ["Plane-wave PAW DFT on slabs in the DFT code, with no zero-point terms. A learned potential proposed the structures, r²SCAN+rVV10 converged them, and any other method is a single point on those. This sort of step missed our check against measurements. Against 3 measured activation energies of hydrides' and HCl's sticking on Si(001) and Ge(001), with zero-point terms added and the lowest of our mechanisms for each, r²SCAN+rVV10 was off by 0.33 eV on average (98% of their mean size), and too low in each. On the same structures the error was 0.26 eV (77%) in HSE06-D3(BJ), 0.21 eV (62%) in rev-vdW-DF2, 0.19 eV (57%) in RPBE. An apparent activation energy of sticking is only a rough measure of the saddle's energy from the gas. RPBE has no dispersion term, so can put a state that dispersion binds, as it does a large adsorbed molecule, far too high. The methods' agreement is therefore also counted without it. A value “on a cluster” is a hybrid's on the slab, corrected to the named method on a cluster that is cut from it, and so isn't independent of that hybrid's."], "members": [{"member": "at two bonded surface atoms (bare Ge and bare Ge)", "r²SCAN+rVV10": -1.85, "CCSD(T) on a cluster": -1.96, "HSE06-D3(BJ)": -2.01, "rev-vdW-DF2": -1.53, "RPBE": -0.82, "ωB97M-V on a cluster": -1.96}, {"member": "at two bonded surface atoms (bare Si and bare Ge)", "r²SCAN+rVV10": -2.17, "CCSD(T) on a cluster": -2.26, "HSE06-D3(BJ)": -2.32, "rev-vdW-DF2": -1.89, "RPBE": -1.19, "ωB97M-V on a cluster": -2.27}, {"member": "at two bonded surface atoms (bare Si and bare Si)", "r²SCAN+rVV10": -2.45, "CCSD(T) on a cluster": -2.49, "HSE06-D3(BJ)": -2.58, "rev-vdW-DF2": -2.24, "RPBE": -1.54, "ωB97M-V on a cluster": -2.49}], "agreement": {"margin": 0.03, "all methods but CCSD(T) on a cluster and RPBE and ωB97M-V on a cluster": {"on_each_member's_sign": {"agree": 3, "disagree": 0}, "on_each_pair's_order": {"agree": 3, "disagree": 0}}, "all methods": {"on_each_member's_sign": {"agree": 3, "disagree": 0}, "on_each_pair's_order": {"agree": 3, "disagree": 0}}, "HSE06-D3(BJ) against r²SCAN+rVV10": {"on_each_member's_sign": {"agree": 3, "disagree": 0}, "on_each_pair's_order": {"agree": 3, "disagree": 0}, "mean_difference": -0.147, "mean_absolute_difference_as_percent_of_the_mean_size": 6.8, "mean_absolute_difference_in_changes_between_members_as_percent_of_their_mean_size": 5.0}, "rev-vdW-DF2 against r²SCAN+rVV10": {"on_each_member's_sign": {"agree": 3, "disagree": 0}, "on_each_pair's_order": {"agree": 3, "disagree": 0}, "mean_difference": 0.27, "mean_absolute_difference_as_percent_of_the_mean_size": 12.5, "mean_absolute_difference_in_changes_between_members_as_percent_of_their_mean_size": 18.3}, "CCSD(T) on a cluster against r²SCAN+rVV10": {"on_each_member's_sign": {"agree": 3, "disagree": 0}, "on_each_pair's_order": {"agree": 3, "disagree": 0}, "mean_difference": -0.08, "mean_absolute_difference_as_percent_of_the_mean_size": 3.7, "mean_absolute_difference_in_changes_between_members_as_percent_of_their_mean_size": 11.7}, "RPBE against r²SCAN+rVV10": {"on_each_member's_sign": {"agree": 3, "disagree": 0}, "on_each_pair's_order": {"agree": 3, "disagree": 0}, "mean_difference": 0.973, "mean_absolute_difference_as_percent_of_the_mean_size": 45.1, "mean_absolute_difference_in_changes_between_members_as_percent_of_their_mean_size": 20.0}, "ωB97M-V on a cluster against r²SCAN+rVV10": {"on_each_member's_sign": {"agree": 3, "disagree": 0}, "on_each_pair's_order": {"agree": 3, "disagree": 0}, "mean_difference": -0.0833, "mean_absolute_difference_as_percent_of_the_mean_size": 3.9, "mean_absolute_difference_in_changes_between_members_as_percent_of_their_mean_size": 11.7}}}]}